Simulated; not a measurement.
{"formula": "LaAs2", "space_group": "Cmce", "property": "orbital make-up of the electronic states", "method": {"name": "r²SCAN+rVV10, with Löwdin's projections of the states", "program": "our DFT code", "known_error": "In our tests on 61 crystals, our DFT code and VASP agreed within 0.05 eV on a centre and 1 point on a share nine times in ten, but another choice of orbitals often changes a share by 10 to 60% of itself, and typically moves a centre by 0.1 eV, or by 0.3 for an early metal's d and 0.7 for a metal's p."}, "notes": ["Our DFT code projects the states on free atoms' orbitals, made orthogonal by Löwdin's method, and our own script averages over energy, so counts and shares are approximate.", "A shell's centre is the mean energy of the middle 80% of its filled states, over all its element's atoms, and its marks are the means around their 10% and 90% points. Its count includes its share of the bonds, so a formally empty shell has one too.", "Energies are from the Fermi level, and states are counted down to −12 eV, or −17 for La 5d, As 4s and As 4p. A shell may have gaps between its marks, so its centre is a mean and needn't be a level. Weight in a distant band can pull a mark far out, and the centre too.", "Densities of states are of both spins, and are converged to about 5%, except beside narrow peaks and in dips. Those at the Fermi level are averaged over about 0.1 eV, so beside a steep edge they take in its tail.", "The rest of the states lies in shells that aren't named, such as most elements' outer s, or in no orbital, as between the atoms. Most metals' empty p shells aren't projected on, so their neighbours' counts and shares take in part of that weight.", "The d shell of La is wide enough to take in part of the neighbours' states, so its weight in the filled states and at the Fermi level can be too high.", "The f shell of La is empty in the free atom, so its count is mixed in from other states, and its weight in the filled states and at the Fermi level depends much on the projection."], "caution": "The crystal's structure or ground state is in some doubt; see the notes after the results.", "structure": {"cell": {"a": 5.875, "b": 5.718, "c": 17.74}, "sites": [["La", "8f", 0, 0.1251, 0.1109], ["As", "8e", 0.25, 0.3634, 0.25], ["As", "8f", 0, 0.1186, 0.444]], "relaxed_in": "r²SCAN+rVV10", "starting_structure": "a guess, made by putting other elements into another crystal's structure, and relaxing or resizing it with learned potentials"}, "values": {"filled_shells": {"La 5d": {"electrons_per_atom": 2.1, "centre_eV": null, "lower_mark_eV": null, "upper_mark_eV": -0.6}, "La 4f": {"electrons_per_atom": 0.2, "centre_eV": -1.41, "lower_mark_eV": -5.4, "upper_mark_eV": -0.3}, "As 4s": {"electrons_per_atom": 1.6, "centre_eV": -10.14, "lower_mark_eV": -12.1, "upper_mark_eV": -7.1}, "As 4p": {"electrons_per_atom": 3.5, "centre_eV": -2.24, "lower_mark_eV": -6.2, "upper_mark_eV": -0.6}}, "states_at_the_fermi_level_per_eV_per_atom": 0.36, "mean_states_per_eV_per_atom_in_ranges_from_the_fermi_level": {"−1.5 to 0 eV": 0.75, "−0.3 to 0 eV": 0.42, "0 to 0.3 eV": 0.22, "0 to 1.5 eV": 0.2}, "shares_at_the_fermi_level_percent": {"As 4p": 73, "La 5d": 15, "La 4f": 5, "As 4s": 3, "the rest": 3}, "states_at_the_fermi_level_per_eV_per_atom_of_its_element": {"La 5d": 0.17, "La 4f": 0.057, "As 4s": 0.015, "As 4p": 0.4}}, "ground_state": {"method": "r²SCAN+rVV10", "program": "our DFT code", "energy_above_hull_meV_per_atom": 65, "magnetic_order": "none"}, "notes_on_the_results": {"notes": ["Part of La 5d lies far down, among the s bands, which pull its lower mark down to −10.0 eV, and can pull its centre too, which comes out at −2.64 eV, so neither is given as a value.", "Within 1.5 eV of the Fermi level the density of states, per eV and atom and averaged over about 0.1 eV, is highest (1.13) at −0.75 eV. It stays above half of that from −2.83 to −0.38 eV, which reaches beyond those 1.5 eV. Within 1.5 eV of the Fermi level it is lowest (0.14) at +0.75 eV.", "The remaining notes are on the crystal's structure and ground state.", "The crystal lies 65 meV per atom above another structure of this formula, one from the Materials Project in space group P2_1/c."]}, "run_times": {"this_property": ["Our DFT code, r²SCAN+rVV10 single point with density of states (12 atoms, 243 k-points, 1,024-point k-mesh for the density of states): 89 s on 16 vCPUs (Intel Xeon)."]}}